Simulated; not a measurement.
{"series": "Light impurities in WC, between the sites", "what_changes": "the guest", "about": "These values are gathered from the members' own records, and the series may have further members that aren't given here. A pair of members is compared in the methods that have both. The methods disagree on it if two put it in opposite orders, each by more than any stated margin, and it's otherwise too close to tell if one is within that margin. Signs are counted likewise. A percentage is null where the mean size is within the margin. Agreement between methods doesn't show that they're right.", "quantities": [{"quantity": "the static solution energy from the guest's element, in eV", "methods_and_checks": ["Calculated in VASP, in an ideal crystal, at r²SCAN's structures, which began from learned potentials' searches. The other methods are single points. We found no sound measurement for this sort of guest and host, so these values are unchecked."], "members": [{"member": "H", "note": "The guest's element is taken as H₂ gas.", "r²SCAN": 0.6, "r²SCAN+rVV10": 0.56, "PBEsol": 0.56, "RPBE": 0.82}, {"member": "He", "note": "The guest's element is taken as He gas.", "r²SCAN": 5.34, "r²SCAN+rVV10": 5.31, "PBEsol": 5.34, "RPBE": 5.66}, {"member": "B", "note": "The guest's element is taken as α-rhombohedral B.", "r²SCAN": 0.83, "r²SCAN+rVV10": 0.8, "PBEsol": 0.72, "RPBE": 0.86}, {"member": "N", "note": "The guest's element is taken as N₂ gas.", "r²SCAN": 3.87, "r²SCAN+rVV10": 3.81, "PBEsol": 3.73, "RPBE": 4.14}, {"member": "O", "note": "The guest's element is taken as O₂ gas.", "r²SCAN": 2.02, "r²SCAN+rVV10": 1.92, "PBEsol": 2.09, "RPBE": 2.49}, {"member": "F", "note": "The guest's element is taken as F₂ gas.", "r²SCAN": 2.29, "r²SCAN+rVV10": 2.21, "PBEsol": 2.73, "RPBE": 3.05}, {"member": "P", "note": "The guest's element is taken as P₂ gas, which is not its standard state. In its lowest form the guest has taken a host atom's site, and pushed that atom out. Its own record lists a doubt.", "r²SCAN": 5.06, "r²SCAN+rVV10": 4.92, "PBEsol": 4.72, "RPBE": 5.1}, {"member": "S", "note": "The guest's element is taken as S₂ gas, which is not its standard state. In its lowest form the guest has taken a host atom's site, and pushed that atom out.", "r²SCAN": 5.35, "r²SCAN+rVV10": 5.18, "PBEsol": 4.9, "RPBE": 5.44}, {"member": "Cl", "note": "The guest's element is taken as Cl₂ gas. In its lowest form the guest has taken a host atom's site, and pushed that atom out. Its own record lists a doubt.", "r²SCAN": 8.57, "r²SCAN+rVV10": 8.41, "PBEsol": 8.18, "RPBE": 8.77}, {"member": "Ar", "note": "The guest's element is taken as Ar gas. In its lowest form the guest has taken a host atom's site, and pushed that atom out. Its own record lists a doubt.", "r²SCAN": 16.6, "r²SCAN+rVV10": 16.43, "PBEsol": 15.61, "RPBE": 16.58}, {"member": "Br", "note": "The guest's element is taken as Br₂ gas, which is not its standard state. In its lowest form the guest has taken a host atom's site, and pushed that atom out. Its own record lists a doubt.", "r²SCAN": 10.84, "r²SCAN+rVV10": 10.68, "PBEsol": 10.3, "RPBE": 10.89}, {"member": "I", "note": "The guest's element is taken as I₂ gas, which is not its standard state. In its lowest form the guest has taken a host atom's site, and pushed that atom out. Its own record lists a doubt.", "r²SCAN": 14.46, "r²SCAN+rVV10": 14.26, "PBEsol": 13.67, "RPBE": 14.16}], "agreement": {"margin": 0.03, "all methods": {"on_each_member's_sign": {"agree": 12, "disagree": 0}, "on_each_pair's_order": {"agree": 65, "disagree": 0, "too_close_to_tell": 1}}, "r²SCAN+rVV10 against r²SCAN": {"on_each_member's_sign": {"agree": 12, "disagree": 0}, "on_each_pair's_order": {"agree": 65, "disagree": 0, "too_close_to_tell": 1}, "mean_difference": -0.112, "mean_absolute_difference_as_percent_of_the_mean_size": 1.8, "mean_absolute_difference_in_changes_between_members_as_percent_of_their_mean_size": 1.2}, "PBEsol against r²SCAN": {"on_each_member's_sign": {"agree": 12, "disagree": 0}, "on_each_pair's_order": {"agree": 65, "disagree": 0, "too_close_to_tell": 1}, "mean_difference": -0.273, "mean_absolute_difference_as_percent_of_the_mean_size": 5.7, "mean_absolute_difference_in_changes_between_members_as_percent_of_their_mean_size": 7.7}, "RPBE against r²SCAN": {"on_each_member's_sign": {"agree": 12, "disagree": 0}, "on_each_pair's_order": {"agree": 65, "disagree": 0, "too_close_to_tell": 1}, "mean_difference": 0.177, "mean_absolute_difference_as_percent_of_the_mean_size": 3.7, "mean_absolute_difference_in_changes_between_members_as_percent_of_their_mean_size": 5.0}}}, {"quantity": "the static migration barrier in the easiest direction, in eV", "methods_and_checks": [{"for": ["H"], "about": "Calculated in VASP, in an ideal crystal, at r²SCAN's structures, which began from learned potentials' searches. The other methods are single points. A check against measurements of hydrogen in compounds had too few cases for a verdict."}, {"for": ["He", "F", "P", "S", "Cl", "Ar", "Br", "I"], "about": "Calculated in VASP, in an ideal crystal, at r²SCAN's structures, which began from learned potentials' searches. The other methods are single points. We found no sound measurement for this sort of guest and host, so these values are unchecked."}, {"for": ["B", "N", "O"], "about": "Calculated in VASP, in an ideal crystal, at r²SCAN's structures, which began from learned potentials' searches. The other methods are single points. A check against measurements of B, C, N or O in compounds had too few cases for a verdict."}], "members": [{"member": "H", "r²SCAN": 0.72, "r²SCAN+rVV10": 0.71, "PBEsol": 0.5, "RPBE": 0.59}, {"member": "He", "r²SCAN": 1.22, "r²SCAN+rVV10": 1.22, "PBEsol": 1.0, "RPBE": 0.87}, {"member": "B", "note": "Its own record lists a doubt.", "r²SCAN": 4.54, "r²SCAN+rVV10": 4.56, "PBEsol": 4.35, "RPBE": 4.16}, {"member": "N", "note": "With vacancies in equilibrium, r²SCAN has at most about 10^-38 of the guests as interstitials at 400 °C. Its own record lists a doubt.", "r²SCAN": 2.54, "r²SCAN+rVV10": 2.49, "PBEsol": 2.4, "RPBE": 2.44}, {"member": "O", "note": "With vacancies in equilibrium, r²SCAN has at most about 10^-32 of the guests as interstitials at 400 °C. Its own record lists a doubt.", "r²SCAN": 2.89, "r²SCAN+rVV10": 2.9, "PBEsol": 2.8, "RPBE": 2.76}, {"member": "F", "note": "With vacancies in equilibrium, r²SCAN has at most about 10^-15 of the guests as interstitials at 400 °C. Its own record lists a doubt.", "r²SCAN": 3.65, "r²SCAN+rVV10": 3.67, "PBEsol": 3.35, "RPBE": 3.26}, {"member": "P", "note": "In its lowest form the guest has taken a host atom's site, and pushed that atom out. With vacancies in equilibrium, r²SCAN has at most about 10^-36 of the guests as interstitials at 400 °C. Its own record lists a doubt.", "r²SCAN": 2.28, "r²SCAN+rVV10": 2.24, "PBEsol": 1.84, "RPBE": 2.16}, {"member": "S", "note": "In its lowest form the guest has taken a host atom's site, and pushed that atom out. With vacancies in equilibrium, r²SCAN has at most about 10^-38 of the guests as interstitials at 400 °C. Its own record lists a doubt.", "r²SCAN": 4.26, "r²SCAN+rVV10": 4.24, "PBEsol": 3.93, "RPBE": 4.02}, {"member": "Cl", "note": "In its lowest form the guest has taken a host atom's site, and pushed that atom out. With vacancies in equilibrium, r²SCAN has at most about 10^-39 of the guests as interstitials at 400 °C. Its own record lists a doubt.", "r²SCAN": 4.91, "r²SCAN+rVV10": 4.91, "PBEsol": 4.73, "RPBE": 4.52}, {"member": "Ar", "note": "In its lowest form the guest has taken a host atom's site, and pushed that atom out. With vacancies in equilibrium, r²SCAN has at most about 10^-39 of the guests as interstitials at 400 °C. Its own record lists a doubt.", "r²SCAN": 2.97, "r²SCAN+rVV10": 2.98, "PBEsol": 3.11, "RPBE": 2.77}, {"member": "Br", "note": "In its lowest form the guest has taken a host atom's site, and pushed that atom out. With vacancies in equilibrium, r²SCAN has at most about 10^-37 of the guests as interstitials at 400 °C. Its own record lists a doubt.", "r²SCAN": 6.42, "r²SCAN+rVV10": 6.43, "PBEsol": 5.97, "RPBE": 5.94}, {"member": "I", "note": "In its lowest form the guest has taken a host atom's site, and pushed that atom out. With vacancies in equilibrium, r²SCAN has at most about 10^-37 of the guests as interstitials at 400 °C. Its own record lists a doubt.", "r²SCAN": 5.9, "r²SCAN+rVV10": 5.94, "PBEsol": 5.78, "RPBE": 5.51}], "agreement": {"margin": 0.03, "all methods": {"on_each_member's_sign": {"agree": 12, "disagree": 0}, "on_each_pair's_order": {"agree": 65, "disagree": 0, "too_close_to_tell": 1}}, "r²SCAN+rVV10 against r²SCAN": {"on_each_member's_sign": {"agree": 12, "disagree": 0}, "on_each_pair's_order": {"agree": 66, "disagree": 0}, "mean_difference": -0.000833, "mean_absolute_difference_as_percent_of_the_mean_size": 0.5, "mean_absolute_difference_in_changes_between_members_as_percent_of_their_mean_size": 1.4}, "PBEsol against r²SCAN": {"on_each_member's_sign": {"agree": 12, "disagree": 0}, "on_each_pair's_order": {"agree": 66, "disagree": 0}, "mean_difference": -0.212, "mean_absolute_difference_as_percent_of_the_mean_size": 6.7, "mean_absolute_difference_in_changes_between_members_as_percent_of_their_mean_size": 8.7}, "RPBE against r²SCAN": {"on_each_member's_sign": {"agree": 12, "disagree": 0}, "on_each_pair's_order": {"agree": 65, "disagree": 0, "too_close_to_tell": 1}, "mean_difference": -0.275, "mean_absolute_difference_as_percent_of_the_mean_size": 7.8, "mean_absolute_difference_in_changes_between_members_as_percent_of_their_mean_size": 7.5}}}, {"quantity": "log₁₀ of a lone interstitial's diffusivity in m²/s, in the fastest direction at 400 °C, by transition-state theory with the guest's own vibrations", "methods_and_checks": [{"for": ["H"], "about": "Calculated in VASP, in an ideal crystal, at r²SCAN's structures, which began from learned potentials' searches. The other methods are single points. A check against measurements of hydrogen in compounds had too few cases for a verdict."}, {"for": ["He", "F", "P", "S", "Cl", "Ar", "Br", "I"], "about": "Calculated in VASP, in an ideal crystal, at r²SCAN's structures, which began from learned potentials' searches. The other methods are single points. We found no sound measurement for this sort of guest and host, so these values are unchecked."}, {"for": ["B", "N", "O"], "about": "Calculated in VASP, in an ideal crystal, at r²SCAN's structures, which began from learned potentials' searches. The other methods are single points. A check against measurements of B, C, N or O in compounds had too few cases for a verdict."}], "members": [{"member": "H", "r²SCAN": -10.1, "PBEsol": -8.4, "RPBE": -9.1}, {"member": "He", "r²SCAN": -15.5, "r²SCAN+rVV10": -15.5, "PBEsol": -13.8, "RPBE": -12.9}, {"member": "B", "note": "Its own record lists a doubt.", "r²SCAN": -39.9, "r²SCAN+rVV10": -40.1, "PBEsol": -38.5, "RPBE": -37.1}, {"member": "N", "note": "With vacancies in equilibrium, r²SCAN has at most about 10^-38 of the guests as interstitials at 400 °C. Its own record lists a doubt.", "r²SCAN": -24.2, "r²SCAN+rVV10": -23.9, "PBEsol": -23.2, "RPBE": -23.5}, {"member": "O", "note": "With vacancies in equilibrium, r²SCAN has at most about 10^-32 of the guests as interstitials at 400 °C. Its own record lists a doubt.", "r²SCAN": -26.9, "r²SCAN+rVV10": -27.0, "PBEsol": -26.2, "RPBE": -25.9}, {"member": "F", "note": "With vacancies in equilibrium, r²SCAN has at most about 10^-15 of the guests as interstitials at 400 °C. Its own record lists a doubt.", "r²SCAN": -32.6, "r²SCAN+rVV10": -32.7, "PBEsol": -30.3, "RPBE": -29.7}, {"member": "P", "note": "In its lowest form the guest has taken a host atom's site, and pushed that atom out. With vacancies in equilibrium, r²SCAN has at most about 10^-36 of the guests as interstitials at 400 °C. Its own record lists a doubt.", "r²SCAN": -24.2, "r²SCAN+rVV10": -23.8, "PBEsol": -21.0, "RPBE": -23.4}, {"member": "S", "note": "In its lowest form the guest has taken a host atom's site, and pushed that atom out. With vacancies in equilibrium, r²SCAN has at most about 10^-38 of the guests as interstitials at 400 °C. Its own record lists a doubt.", "r²SCAN": -38.7, "r²SCAN+rVV10": -38.5, "PBEsol": -36.0, "RPBE": -36.8}, {"member": "Cl", "note": "In its lowest form the guest has taken a host atom's site, and pushed that atom out. With vacancies in equilibrium, r²SCAN has at most about 10^-39 of the guests as interstitials at 400 °C. Its own record lists a doubt.", "r²SCAN": -43.3, "r²SCAN+rVV10": -43.4, "PBEsol": -42.0, "RPBE": -40.4}, {"member": "Ar", "note": "In its lowest form the guest has taken a host atom's site, and pushed that atom out. With vacancies in equilibrium, r²SCAN has at most about 10^-39 of the guests as interstitials at 400 °C. Its own record lists a doubt.", "r²SCAN": -29.1, "r²SCAN+rVV10": -29.1, "PBEsol": -29.6, "RPBE": -27.3}, {"member": "Br", "note": "In its lowest form the guest has taken a host atom's site, and pushed that atom out. With vacancies in equilibrium, r²SCAN has at most about 10^-37 of the guests as interstitials at 400 °C. Its own record lists a doubt.", "r²SCAN": -55.0, "r²SCAN+rVV10": -55.1, "PBEsol": -51.6, "RPBE": -51.4}, {"member": "I", "note": "In its lowest form the guest has taken a host atom's site, and pushed that atom out. With vacancies in equilibrium, r²SCAN has at most about 10^-37 of the guests as interstitials at 400 °C. Its own record lists a doubt.", "r²SCAN": -51.0, "r²SCAN+rVV10": -51.3, "PBEsol": -50.1, "RPBE": -48.1}]}]}